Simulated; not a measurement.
{"material": "amorphous SiO₂/largely crystalline HfO₂ with an oxide layer of P, at 3.6×10¹⁴ cations/cm²", "family": "thinner and thicker dipole layers between amorphous silica and largely crystalline hafnia", "design": {"dopant": "P", "codopant": null, "share": 50, "cations": 4}, "added_cations_1e14_per_cm2": {"P": 3.63}, "method": "Learned potentials made this structure. NEP89 quenched the two films, and PET-MAD relaxed them, and then, with every mass set to 25 u, melted the middle of the stack at 5000 K, held it at 3200 K for 4.5 ps, cooled it to 1400 K in 9 ps and then to 100 K, and relaxed it. r²SCAN at 500 eV (PAW, Γ point, dipole correction) then relaxed it for up to 12 steps, towards 0.12 eV/Å. Atoms tagged 0 stayed where the potentials put them, and those tagged 2 moved as one body. The undoped stacks' and crystalline oxides' values were calculated beforehand in the DFT code, with the same PAW files. A threshold shift is the vacuum step of a blank, which is the same stack with a layer of HfO₂, less this stack's. In trials with P alone, at eight cations a cell, no chain of bonds joined the silica to the hafnia in 3 of 16 cells. The shift of such a cell is that of two separate faces with the oxide between them, and not of a bonded gate stack. The blank's layer has as many cations as this one. What HSE06 adds to the blank is taken from a blank with eight. No cell was tested for whether bonds still join the silica to the hafnia.", "check_against_measurements": "At this dose the method failed its check. With La, Al and Y, mean shifts from the blank were 0.165 V off, where predicting no shift gives 0.166, though the three came out in the measured order. From the stack with no layer, which wasn't the check's zero, they were 0.05 V off. The measured values were interpolated or scaled from other doses, and the other elements and quantities are unchecked at this one. No measured shift was compared for P.", "limits": "There is no silicon channel, gate metal or fixed charge, and the layer was put at the interface by hand. The potentials have no explicit long-range electrostatics. PET-MAD's energies favour large dipoles more than r²SCAN's do, so it probably exaggerates differences between layers. The slab's free faces can set its gap. The melt's height is fixed by an assumed volume for each oxide, which the added thickness mostly repeats.", "note": "This is one small glass. Its step scatters from glass to glass by 0.6 to 1.2 V, depending on the layer, so only the mean of many is a prediction. A state's shares are as the DFT code divides it among the atoms, and another division would give other shares.", "zero_of_the_shifts": "The blank only adds HfO₂ to HfO₂, which should shift nothing, yet its vacuum step lies 0.21 ± 0.05 V from that of the stack with no layer, for an unknown cause. So the zero of these shifts is unsure by about that much, and those from the blank were mostly more negative than the measured ones.", "threshold_shift_of_all_cells_V": {"mean": -0.43, "standard_error": 0.091, "cells": 123, "mean_from_the_stack_with_no_layer": -0.207}, "r2SCAN": {"vacuum_step_hafnia_less_silica_eV": -1.561, "slab_gap_eV": 4.426, "highest_filled_state_shares": {"Si": 0.0, "O": 0.96, "Hf": 0.04, "P": 0.0}, "lowest_empty_state_shares": {"Si": 0.0, "O": 0.39, "Hf": 0.61, "P": 0.0}, "threshold_shift_V": -0.246, "largest_force_left_eV_per_angstrom": 0.111, "dopants": {"P": {"effective_coordination_number": 3.96, "oxygen_bond_angstrom": 1.537, "share_of_its_oxygens_on_Si": 0.12, "share_of_its_oxygens_on_Hf": 0.88}}, "Si_O_Si_bridges": 46, "oxygens_on_one_Si": 4, "O_O_bonds": 0}, "structure_from_the_learned_potentials": {"cell_angstrom": [10.5, 10.5, 28.0], "elements": "Si O O Si O O Si O O O O O O O O O O O Si Si O Si O O O O Si Si O O Si O O Si Si O Si O Si Si O O O O Si Si O O O O O O O Si Si O O O Si Si Si O O Si O O O Si O O O Si O Hf Hf O Hf O O O Hf O O Hf O O O O O O Hf Hf Hf O O O O Hf O Hf Hf O O Hf Hf O O Hf O Hf Hf O Hf O Hf O Hf O O O O O Hf O O Hf O O O Hf O O O O O O O O O O O Hf O Hf O O P O O O O P O O O P O P", "tags": "11011001011100100110111101100100010001010000011110010010001101101000101011122212211221222112121122221112122112222112111122112212112121122122111211111111111111", "positions_angstrom": [[4.089, 9.805, 11.388], [3.46, 6.883, 9.544], [6.627, 9.704, 5.311], [9.357, 1.77, 11.669], [7.14, 6.666, 12.372], [6.718, 4.893, 7.505], [4.509, 2.993, 8.218], [5.893, 2.911, 9.057], [7.6, 8.615, 7.603], [0.062, 0.724, 12.008], [5.123, 5.774, 11.179], [6.905, 9.839, 9.939], [5.556, 5.339, 5.168], [1.045, 4.351, 5.829], [2.726, 0.003, 11.928], [8.348, 3.036, 8.168], [1.243, 9.675, 5.442], [7.37, 4.791, 10.137], [1.04, 5.919, 11.325], [0.204, 8.68, 6.218], [4.202, 8.225, 11.758], [6.96, 10.321, 11.495], [4.809, 3.84, 19.107], [0.65, 7.145, 10.252], [4.457, 6.346, 7.287], [7.903, 1.121, 11.497], [3.85, 6.777, 11.107], [7.862, 9.688, 6.388], [9.864, 2.401, 6.131], [1.032, 4.55, 10.414], [4.021, 10.445, 8.328], [7.293, 3.114, 5.72], [2.915, 6.08, 5.195], [0.76, 3.08, 9.802], [3.371, 5.82, 8.35], [4.822, 3.277, 6.639], [7.117, 3.914, 8.749], [9.133, 8.592, 9.765], [1.555, 5.878, 6.084], [6.69, 6.103, 10.887], [3.652, 4.265, 8.768], [3.831, 10.454, 5.207], [1.917, 5.953, 7.665], [3.85, 1.557, 8.417], [6.113, 4.17, 6.166], [1.4, 0.466, 11.106], [4.056, 9.821, 9.774], [0.28, 5.742, 12.744], [5.407, 0.088, 11.909], [1.891, 1.73, 6.06], [5.171, 9.845, 7.346], [1.732, 1.882, 10.358], [8.015, 0.734, 6.876], [0.844, 2.901, 6.565], [7.237, 7.943, 13.425], [9.223, 9.119, 5.71], [2.683, 10.059, 7.492], [0.941, 3.118, 8.178], [0.211, 8.528, 9.45], [7.617, 8.574, 9.225], [2.395, 0.167, 6.005], [2.577, 6.155, 11.836], [7.61, 9.209, 12.484], [8.362, 2.306, 6.697], [1.036, 9.754, 10.103], [4.749, 7.971, 5.288], [0.517, 7.113, 5.827], [4.431, 6.442, 5.673], [6.853, 7.262, 9.77], [0.293, 8.938, 7.826], [9.787, 2.618, 10.362], [5.069, 9.499, 5.747], [3.618, 3.722, 16.905], [8.776, 0.378, 16.657], [0.899, 2.048, 18.686], [3.773, 9.068, 21.013], [4.89, 7.32, 21.302], [6.255, 0.317, 22.774], [5.419, 7.373, 19.22], [3.772, 5.573, 21.013], [4.888, 0.318, 21.299], [8.336, 5.716, 17.141], [2.312, 3.597, 19.055], [7.554, 9.062, 22.402], [3.773, 2.071, 21.011], [0.117, 6.865, 15.717], [9.023, 5.566, 21.013], [6.3, 2.063, 20.815], [8.698, 0.312, 22.824], [8.204, 7.507, 14.607], [0.865, 9.078, 18.606], [2.305, 9.067, 22.406], [9.008, 3.854, 17.298], [3.449, 3.82, 22.825], [7.899, 7.586, 18.574], [7.461, 3.79, 18.767], [8.698, 3.811, 22.823], [4.888, 3.821, 21.299], [8.703, 7.314, 22.83], [7.55, 2.062, 22.4], [3.771, 10.432, 17.31], [5.615, 5.566, 17.08], [5.021, 0.273, 19.027], [2.302, 2.069, 22.401], [4.44, 5.052, 15.581], [1.006, 3.819, 22.775], [9.025, 9.062, 21.013], [1.034, 5.441, 18.647], [9.864, 1.97, 17.434], [10.142, 7.314, 21.305], [10.138, 3.814, 21.3], [1.054, 9.057, 20.822], [7.553, 5.563, 22.402], [5.906, 8.586, 14.271], [6.544, 9.008, 18.557], [3.454, 7.321, 22.832], [0.718, 5.252, 14.705], [0.464, 4.604, 16.941], [10.233, 3.895, 19.189], [10.149, 9.376, 17.009], [6.301, 9.06, 20.818], [6.261, 7.314, 22.776], [6.405, 2.012, 18.637], [5.213, 1.596, 16.843], [6.256, 3.817, 22.774], [2.302, 5.569, 22.405], [2.691, 8.969, 18.061], [1.05, 2.062, 20.817], [5.611, 3.404, 15.065], [8.932, 7.57, 16.457], [6.301, 5.564, 20.817], [3.823, 9.668, 15.315], [1.051, 5.563, 20.82], [0.171, 7.229, 19.016], [0.738, 3.09, 14.358], [3.449, 0.32, 22.824], [9.022, 2.062, 21.01], [5.287, 8.792, 16.889], [1.011, 7.314, 22.78], [1.007, 0.319, 22.775], [7.63, 0.478, 18.519], [6.735, 5.848, 18.633], [2.256, 1.124, 17.641], [10.139, 0.313, 21.3], [3.058, 5.706, 18.309], [7.401, 2.4, 16.664], [3.524, 4.227, 18.323], [9.183, 2.765, 12.953], [7.665, 9.255, 16.649], [6.596, 1.023, 14.758], [9.093, 3.807, 15.18], [4.836, 8.51, 15.394], [4.296, 7.103, 15.277], [0.072, 0.301, 19.276], [2.625, 5.156, 14.822], [6.168, 2.104, 15.66], [9.487, 1.253, 14.922], [9.787, 2.659, 14.387]]}, "structure_after_r2SCAN": {"cell_angstrom": [10.5, 10.5, 28.0], "elements": "Si O O Si O O Si O O O O O O O O O O O Si Si O Si O O O O Si Si O O Si O O Si Si O Si O Si Si O O O O Si Si O O O O O O O Si Si O O O Si Si Si O O Si O O O Si O O O Si O Hf Hf O Hf O O O Hf O O Hf O O O O O O Hf Hf Hf O O O O Hf O Hf Hf O O Hf Hf O O Hf O Hf Hf O Hf O Hf O Hf O O O O O Hf O O Hf O O O Hf O O O O O O O O O O O Hf O Hf O O P O O O O P O O O P O P", "tags": "11011001011100100110111101100100010001010000011110010010001101101000101011122212211221222112121122221112122112222112111122112212112121122122111211111111111111", "positions_angstrom": [[4.064, 9.797, 11.395], [3.541, 6.894, 9.523], [6.627, 9.704, 5.311], [9.314, 1.721, 11.471], [7.373, 6.58, 12.295], [6.718, 4.893, 7.505], [4.509, 2.993, 8.218], [5.887, 2.923, 9.064], [7.6, 8.615, 7.603], [0.012, 0.71, 11.924], [5.188, 5.827, 11.262], [6.858, 9.813, 9.874], [5.556, 5.339, 5.168], [1.045, 4.351, 5.829], [2.715, 0.025, 11.934], [8.348, 3.036, 8.168], [1.243, 9.675, 5.442], [7.398, 4.763, 10.132], [1.028, 5.928, 11.233], [0.204, 8.68, 6.218], [4.124, 8.218, 11.767], [6.959, 10.28, 11.425], [4.878, 4.096, 18.52], [0.68, 7.143, 10.158], [4.457, 6.346, 7.287], [7.843, 1.117, 11.393], [3.87, 6.768, 11.092], [7.862, 9.688, 6.388], [9.864, 2.401, 6.131], [0.916, 4.52, 10.406], [4.021, 10.445, 8.328], [7.293, 3.114, 5.72], [2.915, 6.08, 5.195], [0.757, 3.048, 9.772], [3.371, 5.82, 8.35], [4.822, 3.277, 6.639], [7.117, 3.914, 8.749], [9.137, 8.608, 9.762], [1.555, 5.878, 6.084], [6.754, 6.08, 10.865], [3.652, 4.265, 8.768], [3.831, 10.454, 5.207], [1.917, 5.953, 7.665], [3.85, 1.557, 8.417], [6.113, 4.17, 6.166], [1.398, 0.475, 11.087], [4.044, 9.835, 9.783], [0.26, 5.884, 12.652], [5.428, 0.005, 11.926], [1.891, 1.73, 6.06], [5.171, 9.845, 7.346], [1.758, 1.902, 10.377], [8.015, 0.734, 6.876], [0.844, 2.901, 6.565], [7.541, 7.895, 13.262], [9.223, 9.119, 5.71], [2.683, 10.059, 7.492], [0.941, 3.118, 8.178], [0.214, 8.545, 9.43], [7.624, 8.559, 9.21], [2.395, 0.167, 6.005], [2.586, 6.061, 11.708], [7.771, 9.18, 12.304], [8.362, 2.306, 6.697], [1.057, 9.755, 10.087], [4.749, 7.971, 5.288], [0.517, 7.113, 5.827], [4.431, 6.442, 5.673], [6.872, 7.236, 9.748], [0.293, 8.938, 7.826], [9.783, 2.457, 10.13], [5.069, 9.499, 5.747], [3.775, 3.822, 16.358], [8.722, 0.463, 16.083], [0.956, 2.266, 18.022], [3.81, 9.232, 20.41], [4.927, 7.483, 20.699], [6.292, 0.48, 22.171], [5.43, 7.454, 18.626], [3.808, 5.737, 20.41], [4.925, 0.482, 20.696], [8.516, 5.786, 16.818], [2.404, 3.747, 18.502], [7.591, 9.226, 21.799], [3.81, 2.234, 20.408], [0.482, 6.663, 16.015], [9.06, 5.729, 20.41], [6.336, 2.226, 20.212], [8.735, 0.476, 22.221], [8.644, 7.566, 14.371], [0.944, 9.27, 18.062], [2.342, 9.23, 21.803], [9.006, 3.878, 16.863], [3.486, 3.984, 22.222], [7.914, 7.665, 18.156], [7.474, 3.868, 18.307], [8.735, 3.975, 22.22], [4.925, 3.985, 20.696], [8.74, 7.478, 22.227], [7.587, 2.225, 21.797], [3.786, 10.545, 16.693], [5.819, 5.606, 16.398], [4.995, 0.42, 18.44], [2.339, 2.232, 21.798], [4.594, 5.057, 14.968], [1.043, 3.983, 22.172], [9.062, 9.226, 20.41], [1.008, 5.664, 17.878], [9.75, 1.988, 16.997], [10.179, 7.478, 20.702], [10.175, 3.977, 20.697], [1.09, 9.221, 20.219], [7.59, 5.727, 21.799], [6.164, 8.411, 14.05], [6.554, 9.104, 18.038], [3.491, 7.485, 22.229], [0.849, 5.225, 14.49], [0.68, 4.214, 16.451], [10.261, 4.094, 18.609], [10.208, 9.53, 16.463], [6.338, 9.224, 20.215], [6.298, 7.478, 22.173], [6.372, 2.135, 18.071], [5.245, 1.627, 16.206], [6.293, 3.981, 22.171], [2.339, 5.733, 21.802], [2.749, 9.089, 17.473], [1.086, 2.226, 20.214], [5.673, 3.31, 14.344], [9.121, 7.678, 16.317], [6.337, 5.728, 20.214], [3.987, 9.692, 14.701], [1.088, 5.726, 20.217], [0.106, 7.459, 18.461], [0.831, 3.194, 13.83], [3.486, 0.484, 22.221], [9.059, 2.225, 20.407], [5.284, 8.849, 16.427], [1.048, 7.477, 22.178], [1.044, 0.482, 22.172], [7.584, 0.611, 17.922], [6.763, 5.912, 18.099], [2.29, 1.262, 16.988], [10.176, 0.477, 20.697], [3.066, 5.855, 17.63], [7.346, 2.653, 16.162], [3.56, 4.398, 17.74], [9.167, 2.91, 12.581], [7.729, 9.243, 16.248], [6.95, 0.982, 14.459], [9.216, 3.952, 14.765], [4.911, 8.488, 14.951], [4.27, 7.132, 14.801], [0.19, 0.49, 18.695], [2.729, 5.151, 14.366], [6.264, 2.138, 15.116], [9.636, 1.397, 14.486], [9.875, 2.803, 13.953]]}, "run_times": ["melt and quench of 2 cells with the learned potential PET-MAD, 64 runs (158 atoms): 2,179 to 6,415 s each on 4 vCPUs (AMD EPYC, Intel Xeon).", "r²SCAN relaxation, 128 runs (158 atoms): 103 to 735 s each on 16 vCPUs (AMD EPYC, Intel Xeon).", "HSE06 single point, 4 runs (158 atoms): 361 to 470 s each on 16 vCPUs (AMD EPYC)."]}